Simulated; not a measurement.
{"material": "amorphous La₈₁Ti₁₉ oxide", "family": "amorphous high-κ oxides", "design": {"base": "La", "second": "Ti", "second_percent": 19, "third": null, "third_percent": 0, "fourth": null, "fourth_percent": 0, "nitrogen": 0}, "nominal_atomic_percent": {"La": 31.21, "O": 61.46, "Ti": 7.32}, "method": "One cell of this glass, which learned potentials quenched from the melt and DFT then relaxed. One cell's values scatter about the glass's. Springs kept the hot anions from pairing. So fast a quench leaves more disorder than a real glass has, and the composition may really crystallise or unmix. VASP then calculated the cells in r²SCAN+rVV10 at one k-point, without spin. A cell counts as relaxed if no force is over 0.15 eV/Å. A learned potential proposes how the ions follow a strain or a field, and directions in which it slides are pinned. That can leave one cell's modulus a fifth too high. The moduli are Voigt's averages, an upper bound. Neighbours are counted within 1.32 times the cation's usual distance to its three nearest anions, and their means are over the cations. The mean bond length averages each kind of bond's median. The formation energy is from the elements' crystals and molecules, whose runs had their own cutoff and k-meshes, with no correction. The electrons' responses are plain r²SCAN's. The spectrum is of independent electrons on a finer mesh, with the empty bands raised by HSE06's shift. Tauc's line is fitted where α is 30,000 to 200,000 per cm, and no gap is given where it ends well below the cells' lowest transitions. The index is at 633 nm, from ε∞ in a finite field, with that spectrum's dispersion.", "check_against_measurements": {"summary": "Against measurements on dense films and bulk glasses of oxides and oxynitrides, this method's mean error, and its root-mean-square error in a change, were: density 1% low and 5% (45 cases); Young's modulus 18% low and 21% (29 cases); index 1% high and 3% (34 cases); dielectric constant κ 3% low and 37% (76 cases); Tauc gap 13% low and 23% (31 cases, and 1 with no value). Over amorphous materials of all sorts, they were 1% high and 2% for 50 bond lengths, and 1% high and 13% for 53 coordination numbers. No formation energy or thermal conductivity was compared.", "properties": {"density": {"bar": "met", "least_change_taken_as_resolved": "12%"}, "Young's modulus": {"bar": "missed, with an error in a change of 21% (23% among films), against a bar of 11% and 64% for predicting no change", "least_change_taken_as_resolved": "26%"}, "refractive index": {"bar": "missed, with an error in a change of 4.1% among films, against a bar of 3.5% and 19% for predicting no change", "least_change_taken_as_resolved": "7%"}, "dielectric constant κ": {"bar": "missed, with an error in a change of 37% (45% among films), against a bar of 15% and 90% for predicting no change", "least_change_taken_as_resolved": "57%"}, "Tauc gap": {"bar": "missed, with an error in a change of 23%, against a bar of 9% and 39% for predicting no change", "least_change_taken_as_resolved": "26%"}, "mean bond length": {"bar": "missed, with an error in a change of 2.7% among films, against a bar of 2% and 22% for predicting no change", "least_change_taken_as_resolved": "4%"}, "mean coordination number": {"bar": "missed, with an error in a change of 13% (15% among films), against a bar of 10% and 69% for predicting no change", "least_change_taken_as_resolved": "17%"}}}, "known_limit": "In the comparison with measurements, five of nine films with much La or Zr had a calculated κ of 1.6 to 1.8 times the measured one, though two of LaLuO₃ had a third too little. So a rise in κ that comes from adding either may not be real.", "atoms_in_the_cell": {"La": 32, "O": 64, "Ti": 8}, "density_g_per_cm3": 5.773, "youngs_modulus_gpa": 77.637, "mean_coordination": 6.25, "mean_bond_length_angstrom": 2.389, "formation_energy_ev_per_atom": -3.647, "static_dielectric_constant": 22.872, "refractive_index": 2.081, "tauc_gap_ev": 4.76, "bulk_modulus_gpa": 77.382, "shear_modulus_gpa": 29.126, "electronic_dielectric_constant": 4.183, "hse06_gap_between_levels_at_gamma_ev": 4.728, "failures": [], "structure_from_the_learned_potential": {"cubic_cell_side_angstrom": 11.923, "positions_angstrom": {"La": [[1.266, 11.869, 10.911], [1.586, 3.034, 2.096], [7.575, 1.079, 0.584], [9.767, 10.481, 5.913], [11.892, 8.664, 8.349], [10.09, 4.029, 2.365], [10.584, 2.845, 11.049], [10.135, 6.407, 10.979], [2.076, 2.651, 8.871], [7.618, 1.676, 4.692], [5.865, 1.121, 9.182], [3.469, 7.929, 9.358], [7.002, 4.392, 11.185], [1.69, 5.345, 11.352], [3.936, 8.6, 5.788], [7.399, 8.377, 8.119], [6.082, 5.759, 5.494], [11.191, 2.376, 5.548], [1.684, 5.295, 4.995], [7.338, 6.65, 2.489], [11.272, 0.256, 2.622], [9.263, 10.105, 11.35], [8.191, 3.884, 7.812], [6.644, 10.047, 3.062], [3.78, 7.066, 1.943], [0.921, 8.789, 0.062], [9.916, 6.567, 5.519], [2.81, 11.085, 2.684], [4.779, 10.328, 11.584], [1.406, 11.332, 6.364], [4.213, 2.492, 5.974], [9.739, 0.439, 8.76]], "O": [[2.692, 7.26, 4.313], [3.57, 0.977, 10.059], [8.396, 8.035, 10.23], [10.468, 8.299, 0.848], [7.026, 0.309, 2.638], [11.409, 0.101, 5.072], [10.312, 4.471, 6.859], [9.273, 1.648, 6.684], [4.039, 2.975, 1.415], [0.083, 3.912, 3.872], [2.216, 2.8, 11.425], [9.948, 8.419, 6.884], [2.009, 9.801, 4.698], [3.196, 5.422, 9.333], [5.575, 9.789, 7.305], [9.548, 0.484, 11.24], [4.749, 10.764, 4.814], [9.373, 10.614, 1.865], [11.435, 10.838, 7.537], [0.215, 4.331, 9.518], [7.148, 8.943, 0.757], [2.868, 7.37, 11.671], [4.864, 6.976, 7.545], [2.212, 9.068, 7.561], [11.443, 2.158, 1.262], [0.271, 6.486, 7.104], [6.247, 4.996, 9.013], [4.587, 9.702, 1.856], [9.099, 4.604, 10.02], [7.923, 2.098, 9.351], [8.758, 8.371, 3.554], [4.014, 4.826, 6.365], [5.493, 2.335, 3.88], [2.315, 5.333, 1.72], [3.551, 0.339, 0.688], [7.533, 11.019, 5.195], [5.699, 6.522, 0.378], [6.602, 11.526, 10.948], [11.405, 9.572, 3.559], [3.126, 3.618, 4.005], [9.687, 2.111, 3.699], [0.88, 11.056, 1.106], [11.323, 4.847, 0.366], [8.188, 6.252, 0.329], [2.61, 9.954, 10.588], [8.544, 3.2, 0.653], [8.495, 10.554, 8.145], [0.035, 1.414, 9.517], [11.406, 10.089, 10.417], [2.411, 1.305, 6.969], [5.478, 5.225, 3.056], [7.887, 6.396, 6.768], [6.746, 3.574, 6.014], [1.847, 8.621, 2.215], [5.695, 8.446, 10.198], [4.426, 3.09, 8.3], [0.029, 6.959, 4.213], [8.659, 5.366, 3.777], [1.034, 3.789, 6.887], [5.792, 7.853, 4.164], [1.539, 0.981, 3.295], [0.377, 7.234, 10.25], [5.849, 0.852, 6.737], [5.659, 2.325, 11.318]], "Ti": [[6.868, 7.68, 11.456], [11.841, 4.879, 7.795], [3.867, 1.897, 11.73], [1.13, 8.379, 3.835], [5.958, 11.09, 6.128], [10.049, 9.054, 2.473], [4.64, 3.597, 2.98], [4.568, 5.008, 8.22]]}}, "structure_relaxed_by_dft": {"cubic_cell_side_angstrom": 11.895, "positions_angstrom": {"La": [[1.224, 11.854, 10.91], [1.574, 3.007, 2.084], [7.554, 1.097, 0.567], [9.742, 10.435, 5.872], [11.845, 8.647, 8.337], [10.062, 4.026, 2.36], [10.564, 2.838, 11.006], [10.124, 6.396, 10.978], [2.072, 2.634, 8.842], [7.602, 1.67, 4.683], [5.858, 1.134, 9.161], [3.441, 7.911, 9.328], [6.99, 4.387, 11.144], [1.715, 5.326, 11.328], [3.939, 8.596, 5.769], [7.386, 8.337, 8.098], [6.068, 5.739, 5.471], [11.181, 2.369, 5.544], [1.678, 5.278, 4.966], [7.331, 6.649, 2.475], [11.207, 0.256, 2.62], [9.229, 10.07, 11.402], [8.184, 3.876, 7.792], [6.638, 10.039, 3.053], [3.801, 7.065, 1.934], [0.913, 8.756, 0.069], [9.897, 6.547, 5.487], [2.788, 11.062, 2.676], [4.753, 10.321, 11.543], [1.392, 11.292, 6.352], [4.201, 2.481, 5.952], [9.685, 0.412, 8.734]], "O": [[2.693, 7.24, 4.311], [3.586, 0.947, 10.035], [8.386, 8.031, 10.215], [10.47, 8.241, 0.908], [7.007, 0.329, 2.612], [11.359, 0.102, 5.075], [10.308, 4.471, 6.847], [9.244, 1.676, 6.684], [4.028, 2.952, 1.404], [0.076, 3.9, 3.857], [2.199, 2.788, 11.383], [9.915, 8.39, 6.882], [2.026, 9.774, 4.695], [3.168, 5.404, 9.291], [5.568, 9.748, 7.288], [9.547, 0.468, 11.243], [4.763, 10.768, 4.83], [9.346, 10.546, 1.937], [11.382, 10.812, 7.536], [0.221, 4.315, 9.496], [7.137, 8.901, 0.78], [2.883, 7.356, 11.638], [4.854, 6.956, 7.526], [2.198, 9.058, 7.549], [11.43, 2.119, 1.222], [0.296, 6.483, 7.061], [6.226, 4.985, 8.979], [4.571, 9.698, 1.841], [9.098, 4.624, 9.968], [7.922, 2.113, 9.388], [8.768, 8.32, 3.629], [3.996, 4.82, 6.326], [5.493, 2.39, 3.855], [2.354, 5.307, 1.727], [3.502, 0.336, 0.691], [7.532, 11.004, 5.148], [5.698, 6.472, 0.352], [6.607, 11.487, 10.903], [11.405, 9.578, 3.591], [3.105, 3.595, 3.993], [9.662, 2.1, 3.68], [0.835, 11.018, 1.109], [11.321, 4.835, 0.376], [8.178, 6.239, 0.343], [2.567, 9.945, 10.567], [8.526, 3.209, 0.652], [8.398, 10.559, 8.02], [0.016, 1.398, 9.466], [11.328, 10.019, 10.411], [2.386, 1.301, 6.921], [5.456, 5.245, 3.032], [7.866, 6.373, 6.747], [6.717, 3.571, 6.015], [1.853, 8.601, 2.207], [5.672, 8.433, 10.179], [4.4, 3.081, 8.269], [0.011, 6.954, 4.158], [8.644, 5.349, 3.764], [1.041, 3.791, 6.861], [5.765, 7.855, 4.137], [1.52, 0.978, 3.295], [0.404, 7.195, 10.215], [5.859, 0.859, 6.725], [5.635, 2.339, 11.286]], "Ti": [[6.854, 7.658, 11.421], [11.834, 4.886, 7.779], [3.846, 1.887, 11.695], [1.155, 8.35, 3.829], [5.985, 11.062, 6.137], [10.058, 8.996, 2.535], [4.603, 3.624, 2.956], [4.547, 5.008, 8.181]]}}, "run_times": ["melt and quench on the learned potential PET-MAD-S 1.6 (with VASP's single points, to correct its pressure), 6 runs (101 to 104 atoms): 5,609 to 8,663 s each on 4 vCPUs (AMD EPYC, Intel Xeon).", "r²SCAN+rVV10 relaxation in VASP, 6 runs (101 to 104 atoms): 966 to 4,099 s each on 16 vCPUs (AMD EPYC, Intel Xeon).", "r²SCAN response to a field in VASP, 4 runs (101 to 104 atoms): 4,170 to 6,580 s each on 16 vCPUs (AMD EPYC).", "r²SCAN+rVV10 force constants in VASP, 4 runs (101 to 104 atoms): 2,135 to 3,058 s each on 16 vCPUs (AMD EPYC).", "r²SCAN+rVV10 elastic constants in VASP, 6 runs (101 to 104 atoms): 2,058 to 6,061 s each on 16 vCPUs (AMD EPYC, Intel Xeon).", "HSE06 levels in VASP, 4 runs (101 to 104 atoms): 477 to 770 s each on 16 vCPUs (AMD EPYC, Intel Xeon).", "r²SCAN optical spectrum in VASP, 4 runs (101 to 104 atoms): 1,287 to 2,253 s each on 16 vCPUs (AMD EPYC, Intel Xeon).", "r²SCAN response to a field in VASP (again, by damped steps, as the Born charges had missed their sum rule) (104 atoms): 5,943 s on 16 vCPUs (AMD EPYC)."]}